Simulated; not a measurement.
{"formula": "Ba2Sc2Bi2As", "space_group": "I4/mmm", "property": "orbital make-up of the electronic states", "method": {"name": "r²SCAN+rVV10, with Löwdin's projections of the states", "program": "our DFT code", "known_error": "In our tests on 61 crystals, our DFT code and VASP agreed within 0.05 eV on a centre and 1 point on a share nine times in ten, but another choice of orbitals often changes a share by 10 to 60% of itself, and typically moves a centre by 0.1 eV, or by 0.3 for an early metal's d and 0.7 for a metal's p."}, "notes": ["Our DFT code projects the states on free atoms' orbitals, made orthogonal by Löwdin's method, and our own script averages over energy, so counts and shares are approximate.", "A shell's centre is the mean energy of the middle 80% of its filled states, over all its element's atoms, and its marks are the means around their 10% and 90% points. Its count includes its share of the bonds, so a formally empty shell has one too.", "Energies are from the Fermi level, and states are counted down to −17 eV. A shell may have gaps between its marks, so its centre is a mean and needn't be a level. Weight in a distant band can pull a mark far out, and the centre too.", "Densities of states are of both spins, and are converged to about 5%, except beside narrow peaks and in dips. Those at the Fermi level are averaged over about 0.1 eV, so beside a steep edge they take in its tail.", "The rest of the states lies in shells that aren't named, such as most elements' outer s, or in no orbital, as between the atoms. Most metals' empty p shells aren't projected on, so their neighbours' counts and shares take in part of that weight.", "The empty d shell of Ba is projected on for the shares, and not for the counts.", "The d shells of Ba and Sc are wide enough to take in part of the neighbours' states, so their weight in the filled states and at the Fermi level can be too high.", "These states are calculated without spin–orbit coupling, which would split Ba 5p and Bi 6p."], "structure": {"cell": {"a": 5.085, "c": 17.889}, "sites": [["Ba", "4e", 0, 0, 0.1749], ["Sc", "4c", 0, 0.5, 0], ["Bi", "4e", 0, 0, 0.3825], ["As", "2a", 0, 0, 0]], "relaxed_in": "r²SCAN+rVV10", "starting_structure": "a calculated one from the Alexandria database"}, "values": {"filled_shells": {"Ba 5p": {"electrons_per_atom": 6.0, "centre_eV": -14.76, "lower_mark_eV": -14.9, "upper_mark_eV": -14.4}, "Sc 3d": {"electrons_per_atom": 1.8, "centre_eV": -2.64, "lower_mark_eV": null, "upper_mark_eV": -0.4}, "Bi 6s": {"electrons_per_atom": 1.8, "centre_eV": -11.07, "lower_mark_eV": -11.4, "upper_mark_eV": -10.6}, "Bi 6p": {"electrons_per_atom": 4.5, "centre_eV": -2.6, "lower_mark_eV": -4.0, "upper_mark_eV": -1.7}, "As 4s": {"electrons_per_atom": 1.6, "centre_eV": -11.56, "lower_mark_eV": -12.8, "upper_mark_eV": -10.3}, "As 4p": {"electrons_per_atom": 4.3, "centre_eV": -3.64, "lower_mark_eV": -4.9, "upper_mark_eV": -2.1}}, "states_at_the_fermi_level_per_eV_per_atom": 0.87, "mean_states_per_eV_per_atom_in_ranges_from_the_fermi_level": {"−1.5 to 0 eV": 0.18, "−0.3 to 0 eV": 0.38, "0 to 0.3 eV": 1.5, "0 to 1.5 eV": 1.25}, "shares_at_the_fermi_level_percent": {"Sc 3d": 52, "Ba 5d": 37, "Bi 6p": 3, "As 4p": 1, "the rest": 7}, "states_at_the_fermi_level_per_eV_per_atom_of_its_element": {"Ba 5d": 1.11, "Sc 3d": 1.58, "Bi 6s": 0.012, "Bi 6p": 0.083, "As 4s": 0.004, "As 4p": 0.09}}, "ground_state": {"method": "r²SCAN+rVV10", "program": "our DFT code", "energy_above_hull_meV_per_atom": 66, "magnetic_order": "none"}, "notes_on_the_results": {"notes": ["Part of Sc 3d lies far down, among the s bands, which pull its lower mark down to −7.1 eV, so that isn't given as a value.", "Within 1.5 eV of the Fermi level the density of states, per eV and atom and averaged over about 0.1 eV, is highest (1.67) at +1.35 eV. Within 1.5 eV of the Fermi level it is lowest (0.019) at −0.65 eV."]}, "run_times": {"this_property": ["Our DFT code, r²SCAN+rVV10 single point with density of states, 2 runs (7 atoms, 7×7×7 k-mesh, 14×14×14 k-mesh for the density of states): 25 to 27 s each on 16 vCPUs (AMD EPYC).", "Of these, the runs added for the analysis of the shells (methods run: r²SCAN+rVV10) used 6.7 vCPU-minutes.", "Of these, the runs added for the analysis of the Fermi level (methods run: r²SCAN+rVV10) used 7.2 vCPU-minutes.", "A calculation may also rest on runs that weren't added for it."]}}